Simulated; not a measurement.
{"material": "amorphous SiO₂/largely crystalline HfO₂ with an oxide layer of 50% Be and 50% Ge", "family": "dipole layers between amorphous silica and largely crystalline hafnia", "design": {"dopant": "Be", "codopant": "Ge", "share": 50}, "added_cations_1e14_per_cm2": {"Be": 3.63, "Ge": 3.63}, "method": "Learned potentials made this structure. NEP89 quenched the two films, and PET-MAD relaxed them, and then, with every mass set to 25 u, melted the middle of the stack at 5000 K, held it at 3200 K for 4.5 ps, cooled it to 1400 K in 9 ps and then to 100 K, and relaxed it. r²SCAN at 500 eV (PAW, Γ point, dipole correction) then relaxed it for up to 12 steps, towards 0.12 eV/Å. Atoms tagged 0 stayed where the potentials put them, and those tagged 2 moved as one body. The undoped stacks' and crystalline oxides' values were calculated beforehand in the DFT code, with the same PAW files. A threshold shift is the vacuum step of a blank, which is the same stack with a layer of HfO₂, less this stack's.", "check_against_measurements": "This method missed its check: for six elements, differences between mean shifts were 0.32 V off, where 0.25 was allowed and predicting no change gives 0.44. That supports a large change's direction, and not its size. The other quantities are unchecked. No measured shift was compared for Be. No measured shift was compared for Ge.", "limits": "There is no silicon channel, gate metal or fixed charge, and the layer was put at the interface by hand. The potentials have no explicit long-range electrostatics. PET-MAD's energies favour large dipoles more than r²SCAN's do, so it probably exaggerates differences between layers. The slab's free faces can set its gap. The melt's height is fixed by an assumed volume for each oxide, which the added thickness mostly repeats.", "note": "This is one small glass. Its step scatters from glass to glass by 0.6 to 1.2 V, depending on the layer, so only the mean of many is a prediction. A state's shares are as the DFT code divides it among the atoms, and another division would give other shares.", "zero_of_the_shifts": "The blank only adds HfO₂ to HfO₂, which should shift nothing, yet its vacuum step lies 0.26 ± 0.05 V from that of the stack with no layer, for an unknown cause. So the zero of these shifts is unsure by about that much, and those from the blank were mostly more negative than the measured ones.", "threshold_shift_of_all_cells_V": {"mean": 0.158, "standard_error": 0.072, "cells": 126, "mean_from_the_stack_with_no_layer": 0.423}, "r2SCAN": {"vacuum_step_hafnia_less_silica_eV": -1.811, "slab_gap_eV": 3.337, "highest_filled_state_shares": {"Si": 0.01, "O": 0.94, "Hf": 0.03, "Be": 0.02, "Ge": 0.0}, "lowest_empty_state_shares": {"Si": 0.0, "O": 0.42, "Hf": 0.58, "Be": 0.0, "Ge": 0.0}, "threshold_shift_V": 0.65, "largest_force_left_eV_per_angstrom": 0.078, "dopants": {"Be": {"effective_coordination_number": 3.32, "oxygen_bond_angstrom": 1.574, "share_of_its_oxygens_on_Si": 0.18, "share_of_its_oxygens_on_Hf": 0.64}, "Ge": {"effective_coordination_number": 4.06, "oxygen_bond_angstrom": 1.755, "share_of_its_oxygens_on_Si": 0.65, "share_of_its_oxygens_on_Hf": 0.35}}, "Si_O_Si_bridges": 40, "oxygens_on_one_Si": 16, "O_O_bonds": 0}, "structure_from_the_learned_potentials": {"cell_angstrom": [10.5, 10.5, 29.0], "elements": "Si Si O O Si O Si O Si Si O O O O O O Si O O Si O O Si O O O O O Si O O O O Si O O Si Si O O Si O Si Si O O Si Si O O O O O O Si O O O O O O O Si O O Si O Si Si O O Si O O O O O O Hf O Hf O O O Hf O O O O O O O Hf O O Hf O O O Hf O Hf Hf Hf Hf O Hf O Hf Hf O Hf O O O O O Hf O O Hf Hf O O Hf Hf O O O O O O O O O Hf Hf O O O Hf O Hf Hf O O Be Be O Be O O O O Ge Ge O Be O O Ge O Ge O", "tags": "01010000111000011101111001001111111001100001110001010110001110011110111022211112211121111122122211112122122121122121211221212111121112221121111211111111111111111111", "positions_angstrom": [[4.026, 0.804, 6.298], [3.543, 4.134, 15.038], [7.85, 9.579, 5.452], [8.24, 6.004, 9.952], [6.425, 9.243, 6.209], [7.815, 1.216, 8.666], [9.622, 6.257, 6.127], [5.628, 2.714, 8.945], [8.614, 9.201, 11.642], [2.676, 2.578, 10.657], [5.287, 7.352, 16.812], [0.784, 2.546, 5.607], [5.471, 4.987, 5.658], [0.204, 5.222, 5.426], [9.85, 6.064, 7.746], [6.273, 7.376, 10.748], [7.208, 2.546, 9.32], [2.154, 10.103, 9.868], [6.724, 6.075, 7.719], [7.23, 5.254, 8.962], [1.191, 5.484, 11.837], [3.609, 3.869, 10.388], [0.353, 4.159, 11.42], [9.876, 7.841, 5.78], [8.093, 5.905, 5.617], [7.482, 9.767, 12.632], [2.8, 4.302, 5.546], [1.184, 4.244, 7.62], [7.561, 6.559, 11.314], [6.83, 9.021, 15.2], [1.624, 6.205, 9.313], [2.164, 2.103, 9.207], [7.476, 2.666, 10.933], [4.723, 4.022, 9.231], [5.84, 5.029, 9.803], [3.598, 0.368, 7.831], [8.024, 10.09, 8.575], [1.907, 6.586, 10.876], [8.64, 7.591, 11.919], [4.524, 2.376, 6.142], [1.084, 0.961, 5.91], [5.212, 10.276, 5.825], [9.383, 9.387, 6.022], [0.94, 8.942, 12.342], [9.612, 3.852, 12.424], [1.058, 7.966, 13.62], [1.238, 4.073, 6.008], [2.177, 0.593, 8.62], [4.113, 4.438, 7.799], [6.073, 1.583, 15.849], [6.049, 7.687, 5.811], [3.484, 6.713, 11.278], [2.629, 0.649, 5.429], [8.288, 9.558, 10.086], [6.182, 2.954, 14.983], [6.734, 9.429, 7.812], [9.28, 9.691, 7.627], [1.032, 0.646, 7.498], [7.882, 3.824, 8.558], [10.387, 4.369, 9.874], [4.411, 9.385, 11.01], [10.432, 10.447, 5.328], [4.257, 4.004, 6.241], [10.065, 9.758, 12.092], [7.239, 5.313, 12.309], [3.119, 10.321, 11.192], [2.192, 9.958, 12.454], [0.467, 5.274, 8.64], [6.303, 9.277, 13.638], [1.15, 7.982, 11.066], [3.548, 1.376, 11.298], [6.55, 6.152, 6.124], [5.482, 9.826, 22.86], [7.948, 8.406, 21.517], [2.933, 9.949, 22.973], [10.149, 6.303, 15.327], [3.201, 8.072, 18.092], [0.21, 1.22, 20.901], [4.143, 1.037, 19.18], [10.456, 9.977, 23.016], [9.784, 1.402, 22.663], [5.308, 0.029, 13.68], [0.141, 8.28, 20.881], [9.411, 9.052, 14.978], [9.551, 4.74, 22.53], [6.494, 4.097, 16.044], [7.511, 10.329, 19.442], [8.418, 6.52, 19.843], [3.785, 8.844, 15.16], [0.037, 4.87, 20.849], [3.044, 6.607, 22.9], [7.972, 4.554, 21.346], [5.12, 8.468, 18.582], [0.548, 3.066, 22.809], [8.417, 6.432, 22.991], [6.704, 10.011, 21.29], [4.704, 9.848, 20.161], [3.617, 3.095, 19.508], [5.5, 4.811, 20.895], [0.48, 4.525, 15.789], [5.512, 1.35, 21.054], [9.075, 4.584, 19.241], [4.187, 8.289, 22.411], [1.877, 3.062, 21.284], [3.435, 7.264, 16.13], [2.7, 8.316, 20.997], [1.589, 10.012, 21.366], [4.705, 3.278, 14.306], [4.239, 1.102, 22.664], [1.194, 8.345, 18.373], [4.193, 5.486, 18.372], [9.609, 8.081, 22.568], [0.357, 6.492, 22.872], [9.683, 4.882, 17.391], [2.778, 4.854, 21.056], [0.583, 2.541, 16.661], [5.765, 1.793, 23.672], [7.499, 1.227, 17.956], [1.982, 3.755, 14.642], [8.635, 3.012, 23.372], [6.913, 6.381, 21.473], [2.404, 4.716, 18.566], [8.023, 0.922, 21.942], [10.037, 9.922, 18.548], [4.307, 4.99, 22.565], [0.409, 1.274, 18.71], [5.761, 2.148, 18.543], [1.765, 10.092, 19.392], [7.215, 4.637, 18.428], [3.464, 3.066, 22.734], [1.506, 6.436, 19.262], [1.798, 5.48, 16.802], [4.904, 10.32, 17.631], [5.536, 6.818, 22.847], [2.717, 1.198, 21.142], [1.671, 6.516, 21.302], [4.582, 0.103, 15.501], [5.703, 7.714, 20.461], [5.996, 4.345, 23.351], [8.996, 2.37, 18.785], [5.367, 4.094, 19.019], [7.314, 2.898, 13.785], [8.621, 8.446, 19.076], [6.825, 2.859, 22.432], [2.876, 1.037, 15.189], [1.091, 3.219, 19.324], [9.247, 6.408, 16.772], [7.16, 5.135, 16.848], [1.393, 2.925, 11.561], [8.238, 9.741, 15.578], [7.752, 6.448, 16.393], [1.419, 8.262, 16.349], [2.407, 1.259, 17.908], [7.105, 8.42, 17.875], [0.189, 7.989, 15.108], [2.278, 2.104, 16.359], [3.776, 5.696, 14.943], [6.782, 7.679, 16.428], [5.536, 7.902, 13.178], [8.365, 0.399, 16.517], [7.853, 3.667, 12.33], [9.85, 7.51, 17.791], [4.818, 7.794, 11.58], [3.441, 3.469, 16.636]]}, "structure_after_r2SCAN": {"cell_angstrom": [10.5, 10.5, 29.0], "elements": "Si Si O O Si O Si O Si Si O O O O O O Si O O Si O O Si O O O O O Si O O O O Si O O Si Si O O Si O Si Si O O Si Si O O O O O O Si O O O O O O O Si O O Si O Si Si O O Si O O O O O O Hf O Hf O O O Hf O O O O O O O Hf O O Hf O O O Hf O Hf Hf Hf Hf O Hf O Hf Hf O Hf O O O O O Hf O O Hf Hf O O Hf Hf O O O O O O O O O Hf Hf O O O Hf O Hf Hf O O Be Be O Be O O O O Ge Ge O Be O O Ge O Ge O", "tags": "01010000111000011101111001001111111001100001110001010110001110011110111022211112211121111122122211112122122121122121211221212111121112221121111211111111111111111111", "positions_angstrom": [[4.026, 0.804, 6.298], [3.222, 4.676, 15.118], [7.85, 9.579, 5.452], [8.129, 6.128, 10.01], [6.425, 9.243, 6.209], [7.815, 1.216, 8.666], [9.622, 6.257, 6.127], [5.628, 2.714, 8.945], [8.391, 9.312, 11.685], [2.608, 2.624, 10.662], [4.797, 7.96, 16.819], [0.784, 2.546, 5.607], [5.471, 4.987, 5.658], [0.204, 5.222, 5.426], [9.85, 6.064, 7.746], [6.065, 7.377, 10.923], [7.205, 2.55, 9.318], [2.113, 10.104, 9.865], [6.724, 6.075, 7.719], [7.201, 5.292, 8.998], [1.007, 5.549, 11.892], [3.58, 3.883, 10.379], [0.239, 4.193, 11.431], [9.876, 7.841, 5.78], [8.093, 5.905, 5.617], [7.216, 9.92, 12.61], [2.8, 4.302, 5.546], [1.184, 4.244, 7.62], [7.424, 6.634, 11.383], [6.621, 9.396, 15.253], [1.567, 6.233, 9.381], [2.135, 2.101, 9.217], [7.43, 2.652, 10.938], [4.71, 4.016, 9.233], [5.805, 5.042, 9.814], [3.598, 0.368, 7.831], [8.024, 10.09, 8.575], [1.746, 6.657, 10.953], [8.432, 7.714, 12.032], [4.524, 2.376, 6.142], [1.084, 0.961, 5.91], [5.212, 10.276, 5.825], [9.383, 9.387, 6.022], [0.719, 9.068, 12.341], [9.479, 3.87, 12.418], [0.724, 8.212, 13.713], [1.238, 4.073, 6.008], [2.177, 0.593, 8.62], [4.113, 4.438, 7.799], [5.661, 2.034, 15.897], [6.049, 7.687, 5.811], [3.291, 6.821, 11.452], [2.629, 0.649, 5.429], [8.155, 9.555, 10.095], [5.962, 3.338, 14.961], [6.734, 9.429, 7.812], [9.28, 9.691, 7.627], [1.032, 0.646, 7.498], [7.88, 3.865, 8.624], [10.33, 4.392, 9.866], [4.299, 9.453, 11.109], [10.432, 10.447, 5.328], [4.257, 4.004, 6.241], [9.854, 9.893, 12.073], [7.166, 5.359, 12.352], [3.0, 10.378, 11.228], [1.999, 10.043, 12.44], [0.467, 5.274, 8.64], [6.049, 9.58, 13.705], [0.936, 8.031, 11.128], [3.44, 1.424, 11.352], [6.55, 6.152, 6.124], [4.935, 10.485, 22.852], [7.4, 9.066, 21.51], [2.385, 10.608, 22.966], [9.6, 6.918, 15.381], [2.705, 8.628, 18.119], [-0.334, 1.886, 20.9], [3.492, 1.624, 19.137], [9.908, 10.636, 23.008], [9.236, 2.062, 22.656], [5.071, 0.349, 13.737], [-0.396, 8.917, 20.882], [9.198, 9.83, 14.937], [9.003, 5.399, 22.523], [6.728, 4.338, 15.948], [6.952, 11.002, 19.412], [7.868, 7.157, 19.813], [3.274, 9.378, 15.137], [-0.502, 5.517, 20.849], [2.496, 7.266, 22.893], [7.424, 5.214, 21.339], [4.604, 9.105, 18.576], [0.0, 3.725, 22.802], [7.869, 7.092, 22.983], [6.156, 10.67, 21.282], [4.175, 10.498, 20.14], [3.041, 3.706, 19.538], [4.955, 5.45, 20.895], [-0.014, 5.144, 15.787], [4.964, 2.01, 21.047], [8.533, 5.219, 19.259], [3.64, 8.948, 22.404], [1.329, 3.721, 21.276], [2.96, 7.81, 16.153], [2.152, 8.975, 20.99], [1.041, 10.672, 21.359], [4.487, 3.9, 14.441], [3.691, 1.762, 22.656], [0.712, 8.992, 18.388], [3.683, 6.05, 18.354], [9.062, 8.741, 22.56], [-0.191, 7.151, 22.864], [9.257, 5.524, 17.452], [2.23, 5.513, 21.049], [0.057, 3.198, 16.591], [5.217, 2.452, 23.664], [6.94, 1.907, 17.86], [1.631, 4.243, 14.748], [8.087, 3.671, 23.364], [6.366, 7.04, 21.466], [1.87, 5.35, 18.583], [7.475, 1.582, 21.935], [9.612, 10.54, 18.651], [3.759, 5.649, 22.558], [-0.148, 1.952, 18.646], [5.15, 2.707, 18.517], [1.373, 10.77, 19.387], [6.675, 5.115, 18.421], [2.916, 3.726, 22.727], [0.97, 7.068, 19.252], [1.34, 6.064, 16.771], [4.265, 10.896, 17.575], [4.988, 7.478, 22.84], [2.17, 1.857, 21.135], [1.123, 7.176, 21.295], [4.103, 0.606, 15.447], [5.119, 8.364, 20.491], [5.448, 5.004, 23.344], [8.475, 3.0, 18.737], [4.806, 4.641, 19.062], [6.945, 2.979, 13.689], [8.115, 9.134, 19.086], [6.277, 3.519, 22.425], [2.463, 1.636, 15.128], [0.542, 3.863, 19.312], [8.754, 7.025, 16.829], [6.855, 5.529, 16.846], [1.327, 3.001, 11.562], [7.934, 10.252, 15.636], [7.245, 6.944, 16.506], [0.962, 8.811, 16.382], [1.81, 1.913, 17.798], [6.591, 9.002, 17.921], [-0.237, 8.552, 15.116], [1.774, 2.761, 16.22], [3.386, 6.24, 14.981], [6.325, 8.202, 16.498], [5.27, 8.169, 13.361], [7.939, 0.853, 16.664], [7.715, 3.696, 12.31], [9.33, 8.197, 17.775], [4.644, 7.881, 11.754], [3.064, 4.009, 16.68]]}, "run_times": ["melt and quench of 2 cells with the learned potential PET-MAD, 64 runs (164 atoms): 3,076 to 6,267 s each on 4 vCPUs (AMD EPYC).", "r²SCAN relaxation, 128 runs (164 atoms): 103 to 547 s each on 16 vCPUs (AMD EPYC, Intel Xeon).", "HSE06 single point, 4 runs (164 atoms): 415 to 1,285 s each on 16 vCPUs (AMD EPYC, Intel Xeon)."]}